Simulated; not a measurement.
{"formula": "Sr3Ce3NpN8", "space_group": "R-3m", "property": "refractive index and optical absorption", "method": {"name": "r²SCAN by independent particles, moved to HSE06's gap, without excitons, local fields, phonons or spin–orbit coupling", "program": "dft", "known_error": "We have no test on magnets, and in our tests on 54 other crystals with direct gaps over 1.2 eV, it missed the refractive index measured below the gap by 3% on average."}, "notes": ["Spin–orbit coupling, which is left out, splits a partly filled f shell, and may change the gap and this spectrum markedly.", "The onsets share the error of HSE06's gap. We have no test on such magnets, and in our tests on four magnetic dioxides of actinides HSE06 missed the measured gap by 0.3 eV on average.", "The remaining notes are on the crystal's structure and ground state.", "A partly filled 5f shell has several states in r²SCAN, and a calculation can end in one that is up to 0.1 eV per atom above the lowest, with another gap and another ranking of the magnetic orders.", "The ground state's moments on neptunium are the spins alone, without the orbital moments that spin–orbit coupling brings. The real moments on neptunium, and their order, may be quite different, or they may vanish.", "r²SCAN puts the filled 5f levels of neptunium too high and the empty ones too low, so the real gap may be much wider than r²SCAN's.", "With spin–orbit coupling a gap in r²SCAN is usually too narrow, so it needn't be nearer the real one than the gap without.", "r²SCAN can choose the wrong magnetic order, or give one to a crystal that really has none."], "caution": "Some of these results are doubtful; see the notes after them.", "values": {"refractive_index_at_long_wavelengths": 2.55, "electronic_permittivity": 6.48, "refractive_index_at_589_nm": 2.75, "refractive_index_at_589_nm_by_polarisation": {"across c": 2.88, "along c": 2.47}, "birefringence_at_long_wavelengths": 0.32, "birefringence_at_589_nm": 0.416, "abbe_number": null, "onset_of_direct_absorption_at_1_per_μm_eV": 2.43, "onset_above_band_gap_eV": 0.06, "onset_of_direct_absorption_at_10_per_μm_eV": 3.23, "direct_absorption_at_589_nm_per_μm": 0, "efficiency_of_an_ideal_solar_cell_0.5_μm_thick_by_direct_absorption_percent": 11.9}, "structure": {"cell": {"a": 7.157, "c": 17.935}, "sites": [["Sr", "9d", 0.5, 0, 0.5], ["Ce", "9e", 0.5, 0, 0], ["Np", "3a", 0, 0, 0], ["N", "6c", 0, 0, 0.2642], ["N", "18h", 0.151, 0.849, 0.0615]], "relaxed_in": "r²SCAN", "starting_structure": "a calculated one from the Alexandria database"}, "ground_state": {"method": "r²SCAN", "program": "dft", "energy_above_hull_meV_per_atom": 7, "magnetic_order": "antiferromagnetic"}, "notes_on_the_results": {"notes": ["Every transition is moved up by 1.42 eV, which makes the least direct gap 2.42 eV, as in HSE06. The band gap in HSE06 is 2.36 eV, and without phonons nothing is absorbed between the two.", "The transition across r²SCAN's least direct gap is forbidden or nearly so: its Kane energy 2|p|²/m is under 0.01 eV. The first transition at that point whose mean Kane energy is 1 eV or more lies 2.76 eV higher.", "Some polarisation reaches 1 per μm at 2.42 eV, and at 2.50 eV all of them do, a spread of 0.08 eV. By axis, it is first reached at 2.42 eV across c and 2.50 eV along c.", "Up to 9 eV, the mean ε₂, smoothed by 0.1 eV, has a peak of 9.0 at 4.4 eV.", "The mean index rises by 0.1669 from 656 to 486 nm, for an Abbe number of 10.5, which doesn't count, since the crystal absorbs at or near those wavelengths.", "Sunlight (AM1.5G) offers 8.0 mA/cm² above the band gap of 2.36 eV, of which a film 500 nm thick on a mirror, with no reflection at its front, absorbs 6.3 by direct transitions. With only the radiative loss of a perfect absorber with that gap, a film's efficiency would be 11.9%. That is as uncertain as the absorption near the edge.", "The shift exceeds the gap that it corrects, so the strength of the absorption near the edge is uncertain. Where that absorption is strong, the index is uncertain too, even at long wavelengths. In a magnet one shift for all transitions is crude, and those within an ion's own shell, which colour many such crystals, are missing. With Np, spin–orbit coupling could lower the edge by anything from almost nothing to about 1.2 eV, and no value from this spectrum is corrected for that. If p, d or f levels of Np form a band edge, spin–orbit coupling mixes them, which can brighten a weak or forbidden transition, though not one that parity forbids, and can shrink the spread between polarisations. r²SCAN misplaces the f levels of Ce and Np, so the transitions from or to them are unreliable.", "The order of its spins splits polarisations that the given structure makes alike, so the spread of the onsets is unsure, and the birefringence may owe something to that order.", "The remaining notes are on the crystal's structure and ground state.", "The spins lie 7.2 Å or more apart and hardly couple, so they would be paramagnetic at all but the lowest temperatures."]}, "run_times": {"this_property": ["HSE06 single point with band energies (30 atoms, 18 k-points, bands at 6 k-points, spin-polarised): 11 min on 16 vCPUs (AMD EPYC).", "HSE06 single point with band energies (30 atoms, 18 k-points, bands at 6 k-points, spin-polarised): 11 min on 32 vCPUs (Intel Xeon).", "PBEsol+U single point, 2 runs (30 atoms, 4 k-points, spin-polarised): 66 to 95 s each on 4 vCPUs (Intel Xeon).", "PBEsol+U search for the lowest filling of the orbitals (30 atoms, 4 k-points, spin-polarised, light settings): 69 s on 4 vCPUs (Intel Xeon).", "r²SCAN single point with independent-particle optics, 2 runs (30 atoms, 108 k-points, spin-polarised): 3.0 min (1 k-point for the optics, 167 empty bands) and 3.1 h (232 empty bands, k·p interpolation between the k-points) on 16 vCPUs (AMD EPYC).", "Together these used 60 vCPU-hours."]}}